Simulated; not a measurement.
{"formula": "SrSiTeO6", "space_group": "P-31c", "property": "refractive index and optical absorption", "method": {"name": "r²SCAN by independent particles, moved to HSE06's gap, without excitons, local fields, phonons or spin–orbit coupling", "program": "dft", "known_error": "In our tests on 54 crystals with direct gaps over 1.2 eV, it missed the refractive index measured below the gap by 3% on average, while Abbe numbers were about a quarter too high, and absorption near the edge was often only half the measured."}, "notes": ["If p, d or f levels of Te form a band edge, spin–orbit coupling mixes them, which can brighten a weak or forbidden transition, though not one that parity forbids, and can shrink the spread between polarisations.", "The remaining notes are on the crystal's structure and ground state.", "The gap in r²SCAN is typically 20 to 30% too narrow, by our tests."], "structure": {"cell": {"a": 4.953, "c": 10.873}, "sites": [["Sr", "2b", 0, 0, 0], ["Si", "2c", "1/3", "2/3", 0.25], ["Te", "2d", "2/3", "1/3", 0.25], ["O", "12i", 0.0189, 0.3913, 0.1542]], "relaxed_in": "r²SCAN", "starting_structure": "a calculated one from the Alexandria database"}, "values": {"refractive_index_at_long_wavelengths": 1.76, "electronic_permittivity": 3.1, "refractive_index_at_589_nm": 1.78, "refractive_index_at_589_nm_by_polarisation": {"across c": 1.8, "along c": 1.74}, "birefringence_at_long_wavelengths": 0.058, "birefringence_at_589_nm": 0.063, "abbe_number": 54, "onset_of_direct_absorption_at_1_per_μm_eV": 5.77, "onset_above_band_gap_eV": 0.33, "onset_of_direct_absorption_at_10_per_μm_eV": 6.13, "direct_absorption_at_589_nm_per_μm": 0, "efficiency_of_an_ideal_solar_cell_0.5_μm_thick_by_direct_absorption_percent": 0.0}, "ground_state": {"method": "r²SCAN", "program": "dft", "energy_above_hull_meV_per_atom": 8, "magnetic_order": "none"}, "notes_on_the_results": {"notes": ["Every transition is moved up by 1.14 eV, which makes the least direct gap 5.56 eV, as in HSE06. The band gap in HSE06 is 5.45 eV, and without phonons nothing is absorbed between the two.", "The transition across r²SCAN's least direct gap, at Γ, is weak: its Kane energy 2|p|²/m is 0.07 eV, as a mean over polarisations (0.11 across c and 0.00 along c). That is summed over the 2 transitions within about 0.03 eV of the lowest. The first transition at that point whose mean Kane energy is 1 eV or more lies 0.43 eV higher.", "Some polarisation reaches 1 per μm at 5.75 eV, and at 5.86 eV all of them do, a spread of 0.11 eV. By axis, it is first reached at 5.75 eV across c and 5.86 eV along c.", "Up to 13 eV, the mean ε₂, smoothed by 0.1 eV, has peaks of 2.4 at 6.7 eV, 2.1 at 7.2 eV, 3.9 at 9.9 eV and 5.4 at 11.1 eV.", "The onsets share the error of HSE06's gap. In our tests on crystals other than halides to which it gave 4 to 6 eV, HSE06 missed 14 measured band gaps by 0.4 eV on average, nearly always too narrow, and 28 edges of absorption by as much, either way."]}, "run_times": {"this_property": ["HSE06 single point with band energies (18 atoms, 32 k-points, bands at 1 k-point): 16 s on 16 vCPUs (AMD EPYC).", "r²SCAN single point with independent-particle optics (18 atoms, 75 k-points, 128 bands, k·p interpolation between the k-points): 45 s on 4 vCPUs (AMD EPYC).", "r²SCAN single point with independent-particle optics (18 atoms, 75 k-points, 1 k-point for the optics, 41 empty bands): 13 s on 4 vCPUs (AMD EPYC).", "Together these used 8.1 vCPU-minutes."]}}